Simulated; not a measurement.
{"formula": "LiMg2Tl", "space_group": "Fm-3m", "property": "vacancy", "of": {"defect": "Mg vacancy", "charge": 0}, "method": {"name": "r²SCAN supercell, relaxed in a fixed cell", "program": "dft", "known_error": "In 25 pure metals the vacancy's energy was 0.3 eV from the measured one on average and up to 1.1 eV off; no alloy or metallic compound was checked, and of magnetic compounds only two oxides, whose O vacancies were 0.3 and 0.9 eV too high."}, "notes": ["It is in a supercell of 48 atoms that repeats every 9.8 Å.", "Its cell was run without spin, so no moment was looked for.", "The values leave out spin–orbit coupling.", "The remaining notes are on the crystal's structure and ground state.", "A real form can lie above another if it is made at high pressure or temperature. DFT can also misrank two forms, as r²SCAN puts rutile above anatase, and hcp Co above bcc."], "values": {"formation_energy_with_its_atom_put_in_its_element_eV": -0.47, "the_same_with_no_atom_moved_eV": 0.37, "element_as": "hcp Mg (space group P6_3/mmc)", "change_of_net_moment_muB": null}, "structure": {"cell": {"a": 6.909}, "sites": [["Li", "4a", 0, 0, 0], ["Mg", "8c", 0.25, 0.25, 0.25], ["Tl", "4b", 0.5, 0.5, 0.5]], "relaxed_in": "r²SCAN", "starting_structure": "a measured one from the Crystallography Open Database"}, "ground_state": {"method": "r²SCAN", "program": "dft", "energy_above_hull_meV_per_atom": 13, "magnetic_order": "none"}, "notes_on_the_results": {"notes": ["Since its energy is below zero, the perfect crystal would give up some Mg to the element. The energy with no atom moved is rough, since it adds the gain by relaxing as found on the relaxation's coarser k-points.", "Relaxing moves the nearest atoms: 4 Li by 1.05 Å inwards; 4 Tl by 0.05 Å inwards on average; 6 Mg by 0.12 Å outwards on average. The distances that shorten by 0.4 Å or more, to under 3.6 Å, are 12 Li–Tl from 3.45 to 2.94 Å and 6 Li–Li from 4.89 to 3.17 Å.", "The final run's finer k-points raised the vacancy's energy by 0.20 eV, which is included. One Li lies 7.5 Å away, about as far as the supercell reaches, yet its bond to one Tl, which is 5.7 Å from the defect, goes from 3.45 to 3.27 Å. So the distortion may be that of the defect and its copies together, and a lone one's may differ. A learned potential (PET-OMat) gave DFT its first guess. It finds the crystal itself ready to distort, which may be its own error, so it didn't look for other minima, and one may be lower. From the undistorted crystal, DFT reached the same energy.", "The remaining notes are on the crystal's structure and ground state.", "Another structure of this formula, one from Alexandria in space group Cmcm, lies 7 meV per atom below the crystal."]}, "run_times": {"this_property": ["The learned potential PET-OMat, relaxations of a supercell with a vacancy (47 atoms, 1 defect position): 28 s on 16 vCPUs (AMD EPYC).", "r²SCAN relaxation in a fixed cell, 3 runs (18 k-points): from 22 s (47 atoms, 3 steps) to 51 s (47 atoms, 10 steps) on 16 vCPUs (AMD EPYC), summing to 97 s.", "r²SCAN single point, 2 runs (4 atoms): 4 s (6×6×6 k-mesh) and 6 s (12×12×12 k-mesh) on 4 vCPUs (AMD EPYC).", "r²SCAN single point, 2 runs (47 atoms): 18 s (18 k-points) and 80 s (144 k-points) on 16 vCPUs (AMD EPYC).", "Together these used 60 vCPU-minutes.", "Its runs, timed or not, include those on the perfect crystal, but not any shared ones behind its element's energy."]}}